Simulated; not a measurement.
{"formula": "BaSr2(BO3)2", "space_group": "C2/m", "property": "Bader charges", "method": {"name": "r²SCAN, with Bader's analysis of the density", "program": "our DFT code", "known_error": "In our tests on over 100 crystals, our DFT code's and VASP's mean charges of an element differed by 0.01 e in the median, and by about 0.3 e at most, in perchlorates, where our DFT code's match a calculation with all the electrons."}, "notes": ["A Bader charge is not an oxidation state: in a salt it's usually smaller, and in an alloy it also counts how the atoms share the space.", "Our own script averages the atoms' charges, and gives any maximum of the density on a bond between two like atoms of a non-metal or metalloid to those atoms.", "The remaining notes are on the crystal's structure and ground state.", "The gap in r²SCAN is typically 20 to 30% too narrow, by our tests."], "values": {"mean_charges_e": {"Ba": 1.61, "Sr": 1.64, "B": 2.39, "O": -1.61}, "mean_basin_volumes_Å3": {"Ba": 24.3, "Sr": 17.4, "B": 1.7, "O": 16.2}}, "structure": {"cell": {"a": 9.292, "b": 5.22, "c": 7.217, "beta": 114.18}, "sites": [["Ba", "2a", 0, 0, 0], ["Sr", "4i", 0.1904, 0, 0.6456], ["B", "4i", 0.4721, 0, 0.2817], ["O", "4i", 0.3121, 0, 0.1719], ["O", "8j", 0.057, 0.2728, 0.3331]], "relaxed_in": "r²SCAN", "starting_structure": "a calculated one from the Open Quantum Materials Database"}, "ground_state": {"method": "r²SCAN", "program": "our DFT code", "energy_above_hull_meV_per_atom": 84, "magnetic_order": "none"}, "run_times": {"this_property": ["Our DFT code, r²SCAN single point with Bader charges (11 atoms, 240 k-points): 23 s on 4 vCPUs (Intel Xeon)."]}}